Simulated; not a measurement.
{"formula": "HfTi2AgN", "space_group": "P4/mmm", "property": "magnetic ordering temperature, exchange couplings and magnons", "method": {"name": "r²SCAN linear response, with a classical Monte Carlo", "program": "The DFT code and UppASD 6.0.2"}, "notes": ["The spins are turned slightly, with all the electrons free to relax, and the energy is mapped on E = −Σ J e·e over pairs of unit vectors, so a positive J favours parallel spins.", "The Curie–Weiss temperature is much rougher than an ordering temperature, and can have the wrong sign where couplings compete.", "A coupling's neighbours are the number of such pairs that an atom of its first site has, on average.", "The values leave out spin–orbit coupling."], "caution": "Some of these results are doubtful; see the notes after them.", "structure": {"cell": {"a": 4.138, "c": 4.422}, "sites": [["Hf", "1a", 0, 0, 0], ["Ti", "2e", 0, 0.5, 0.5], ["Ag", "1c", 0.5, 0.5, 0], ["N", "1b", 0, 0, 0.5]], "relaxed_in": "r²SCAN", "starting_structure": "a calculated one from the Alexandria database"}, "values": {"neel_temperature_K": 95, "mean_field_temperature_K": 122, "curie_weiss_temperature_K": 43, "model_keeps_the_order": true, "magnon_bandwidth_meV": 185, "fastest_magnon_speed_km_per_s": 32, "mean_spins_with_what_they_induce_μB": {"Ti": 0.54}, "chief_couplings": [{"pair": "Ti–Ti", "distance_Å": 2.93, "neighbours": 4, "spins": "parallel", "J_meV": 2.24}, {"pair": "Ti–Ti", "distance_Å": 4.14, "neighbours": 2, "spins": "parallel", "J_meV": -3.75}, {"pair": "Ti–Ti", "distance_Å": 4.14, "neighbours": 2, "spins": "parallel", "J_meV": -0.83}, {"pair": "Ti–Ti", "distance_Å": 4.42, "neighbours": 2, "spins": "opposed", "J_meV": -3.41}, {"pair": "Ti–Ti", "distance_Å": 5.85, "neighbours": 4, "spins": "parallel", "J_meV": 3.59}, {"pair": "Ti–Ti", "distance_Å": 6.06, "neighbours": 4, "spins": "opposed", "J_meV": -1.31}, {"pair": "Ti–Ti", "distance_Å": 6.06, "neighbours": 4, "spins": "opposed", "J_meV": 0.41}, {"pair": "Ti–Ti", "distance_Å": 6.54, "neighbours": 8, "spins": "parallel", "J_meV": 1.25}]}, "ground_state": {"method": "r²SCAN", "program": "dft", "energy_above_hull_meV_per_atom": 77, "magnetic_order": "antiferromagnetic"}, "notes_on_the_results": {"notes": ["In this calculation it is a metal.", "All of one atom's couplings add up to: Ti +31.6 meV. In such a sum each counts as positive where it favours this order. The model fades them out between 12 and 24 Å, and each sum is of the faded ones, though the chief couplings are given whole. In the model, parallel spins lie 10 meV per spin above this order, with the structure held.", "In the model this order is stable against every small turn, so no spiral, canting or other order lies lower.", "Moments this small change their size as they turn, which the model leaves out, so the temperatures may be wrong by a factor of two or more. Couplings that oppose this order cancel 44% of those that favour it. The Monte Carlo's figure is sensitive to errors in that share.", "The magnons are from linear spin-wave theory without anisotropy. The higher magnons would be broadened by the electrons' spin flips. The model holds these small moments at a fixed size, so its magnons may be far off.", "The response is on a k-mesh of 576 points, with a smearing of 0.1 eV.", "A metal's distant couplings converge slowly. In our test on 142 metals of up to 16 atoms, by the force theorem, a k-mesh 1.5 times as fine, with the couplings faded out by 36 Å, changed the mean-field temperature by a median 1%. It changed those stiffnesses and magnon speeds that we would give as values by a median 3%, and one in ten by over 14%, and it reversed the order's stability against small turns in 9 of the metals.", "The remaining notes are on the crystal's structure and ground state.", "DFT often gives a metal weak moments that the real one lacks, so this one's may not be real."]}, "run_times": {"this_property": ["r²SCAN single point (10 atoms, 100 k-points, spin-polarised, light settings): 16 s on 4 vCPUs (AMD EPYC).", "r²SCAN single point with exchange couplings (10 atoms, 576 k-points, spin-polarised): 12 min on 8 vCPUs (Intel Xeon).", "UppASD, classical Heisenberg Monte Carlo temperature scan with the model's ground state and spin waves (4 spins and 3,068 couplings per cell, supercells of some thousands of spins): 7.0 min on 4 vCPUs (AMD EPYC).", "Together these used 2.0 vCPU-hours."]}}